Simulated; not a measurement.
{"formula": "NbIr5Al4", "space_group": "P4/mmm", "property": "Mössbauer parameters", "of": {"nucleus": "193Ir"}, "method": {"name": "r²SCAN", "program": "dft", "known_error": "These runs use's own PAW data, which differ from the ground state's."}, "notes": ["Spin–orbit coupling is left out, which can move the gradients at and beside Ir. In our tests it moved some heavy elements' by next to nothing, and Bi's in Bi₂Se₃ by over half."], "caution": "Some of these results are doubtful; see the notes after them.", "values": {"sites": {"Ir1": {"isomer_shift_mm_per_s": -0.38, "quadrupole_splitting_mm_per_s": 0.93, "Vzz_1e21_V_per_m2": 6.06, "asymmetry": 0, "Vzz_axis": "along c"}, "Ir2": {"isomer_shift_mm_per_s": 0.44, "quadrupole_splitting_mm_per_s": 0.34, "Vzz_1e21_V_per_m2": 2.19, "asymmetry": 0, "Vzz_axis": "along c"}, "Ir3": {"isomer_shift_mm_per_s": -0.41, "quadrupole_splitting_mm_per_s": 0.87, "Vzz_1e21_V_per_m2": 5.64, "asymmetry": 0, "Vzz_axis": "along c"}}, "mean_isomer_shift_mm_per_s": -0.07}, "structure": {"cell": {"a": 2.94, "c": 16.068}, "sites": [["Nb", "1a", 0, 0, 0], ["Ir", "1d", 0.5, 0.5, 0.5], ["Ir", "2h", 0.5, 0.5, 0.1199], ["Ir", "2h", 0.5, 0.5, 0.3116], ["Al", "2g", 0, 0, 0.2128], ["Al", "2g", 0, 0, 0.4047]], "relaxed_in": "r²SCAN", "starting_structure": "a calculated one from the Alexandria database"}, "ground_state": {"method": "r²SCAN", "program": "dft", "energy_above_hull_meV_per_atom": 0, "magnetic_order": "none"}, "notes_on_the_results": {"notes": ["The parameters are for atoms at rest. Velocities are for the γ ray of 73 keV. The splitting has the sign of eQVzz, for the ground level's tabulated quadrupole moment Q of +751 mb (Stone, IAEA, INDC(NDS)-0833, 2021). A site's number counts its element's sites in the structure's order.", "At Ir1, a coarser mesh of k-points changes the quadrupole splitting by 0.05 mm/s.", "By Löwdin's projections in the DFT code, Ir1's d orbitals hold 8.19 electrons, and dxy + dx²−y² − (dxz + dyz)/2 − dz² is +0.01, with z along the axis of Vzz; Ir2's d orbitals hold 8.06 electrons, and dxy + dx²−y² − (dxz + dyz)/2 − dz² is −0.06, with z along the axis of Vzz; Ir3's d orbitals hold 8.20 electrons, and dxy + dx²−y² − (dxz + dyz)/2 − dz² is −0.02, with z along the axis of Vzz. These counts move charge from anions to cations, so they compare only between sites with like neighbours, and to about 0.03 electron. A positive imbalance makes Vzz more positive, but uneven p orbitals, which aren't counted, often outweigh it.", "The isomer shift is against Ir metal, from the density at the nucleus by a straight line that is fitted to the measured shifts of 7 sites. So few sites make the known error itself unsure, and five of them are complex ions, which we calculated in salts of our own choice."]}, "run_times": {"this_property": ["r²SCAN single point with electric field gradients (10 atoms, 2,904 k-points): 54 s on 4 vCPUs (Intel Xeon).", "r²SCAN single point with electric field gradients on a coarser k-mesh as a check (10 atoms, 1,350 k-points): 52 s on 4 vCPUs (Intel Xeon).", "r²SCAN single point (10 atoms, 676 k-points): 20 s on 4 vCPUs (AMD EPYC).", "Together these used 8.4 vCPU-minutes."]}}